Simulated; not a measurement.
{"formula": "La2CoPtC", "space_group": "P4/mmm", "property": "plasma frequency and Fermi velocity", "method": {"name": "r²SCAN", "program": "The DFT code and BoltzTraP2 26.3.1", "known_error": "In our tests on 28 metals, its plasma frequencies missed the measured ones by 13% in the median and were mostly too high, most of all in the magnets Fe and FeSn, at 1.7 and 2.6 times the measured."}, "notes": ["BoltzTraP2 interpolated the bands from 1171 irreducible k-points. The sums over the Fermi surface are at 300 K, without spin–orbit coupling, averaged over magnetic domains. The plasma frequency is Drude's, unscreened. All electrons are taken to have one mean free path λ, which isn't calculated. Correlations that make electrons heavier are left out.", "These are the figures of the magnetic order that is given, and can change much with that order.", "The remaining notes are on the crystal's structure and ground state.", "r²SCAN puts the magnetic metals Cr, Fe and Co too low in energy beside many of their compounds, so one that has been made can seem unstable, most of all where that element is among its competing phases.", "r²SCAN can give a metal moments that are too large, or that the real one lacks, and can choose the wrong order."], "structure": {"cell": {"a": 5.31, "c": 3.626}, "sites": [["La", "2e", 0, 0.5, 0.5], ["Co", "1a", 0, 0, 0], ["Pt", "1c", 0.5, 0.5, 0], ["C", "1b", 0, 0, 0.5]], "relaxed_in": "r²SCAN", "starting_structure": "a calculated one from the Alexandria database"}, "values": {"plasma_frequency_eV": 3.7, "rms_fermi_velocity_1e5_m_per_s": 4.95, "resistivity_times_mean_free_path_1e-16_ohm_m2": 18.9, "lowest_plasma_frequency_eV": 3.4, "highest_plasma_frequency_eV": 4.24, "resistivity_times_mean_free_path_along_best_axis_1e-16_ohm_m2": 15.2, "resistivity_times_mean_free_path_along_worst_axis_1e-16_ohm_m2": 21.5}, "ground_state": {"method": "r²SCAN", "program": "dft", "energy_above_hull_meV_per_atom": 87, "magnetic_order": "antiferromagnetic"}, "notes_on_the_results": {"notes": ["The plasma frequency is 3.40 eV in the ab plane and 4.24 along c, with a root mean square of 3.70. On their own k-mesh, these sums have 0.44 states per eV and atom at the Fermi level.", "The resistivity times λ is 21.5 × 10⁻¹⁶ Ω m² in the ab plane and 15.2 along c, with a harmonic mean of 18.9."]}, "run_times": {"this_property": ["r²SCAN single point with band energies, 8 runs (10 atoms, 512 k-points, spin-polarised): from 20 s (bands at 72 k-points) to 89 s (bands at 320 k-points) on 16 vCPUs, summing to 6.0 min.", "BoltzTraP2, band interpolation and Boltzmann transport, 4 runs (10 atoms, 10 bands): from 6 s (72 irreducible k-points) to 13 s (1,171 irreducible k-points) on 4 vCPUs (AMD EPYC), summing to 36 s.", "Together these used 98 vCPU-minutes."]}}